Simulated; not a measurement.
{"formula": "CuMgInTe3", "space_group": "Cm", "property": "point defect", "of": {"defect": "Zn on Cu's site"}, "method": {"name": "r²SCAN+rVV10 supercell at one k-point, searched from several starting structures in PBEsol, corrected for its size, and set against HSE06's band edges", "program": "VASP 6.6.1, with our DFT code for the band edges and the permittivity, and pydefect 0.10.1 for the correction"}, "notes": ["Charges from +1 to −3 were calculated, in a supercell of 48 atoms whose images lie 10.9 Å apart. There, at one mean-value k-point, away from Γ, VASP relaxed 21 defect structures with PBEsol, and then, with r²SCAN+rVV10, the best at each charge that the defect held. A relaxation stops, often at its first step in the second functional, once it is predicted to gain under 4 meV more in the first or 8 meV in the second, and that gain is counted. One that runs out of steps may have up to 50 meV left. The size correction (after Kumagai and Oba) uses a static permittivity of 10.5 to 11.0 by axis.", "Only the nearest neighbours are listed, so longer bonds may be left out.", "The remaining notes are on the crystal's structure and ground state.", "r²SCAN+rVV10 puts Cu's and Ag's filled d levels too high, so such a compound's gap is typically 0.6 to 1.1 eV too narrow, and can close.", "With spin–orbit coupling a gap in r²SCAN+rVV10 is usually too narrow, so it needn't be nearer the real one than the gap without."], "caution": "Some of these results are doubtful; see the notes after them.", "structure": {"cell": {"a": 14.748, "b": 4.443, "c": 6.277, "beta": 115.18}, "sites": [["Cu", "2a", 0, 0, 0], ["Mg", "2a", 0.3384, 0, 0.3245], ["In", "2a", 0.6631, 0, 0.6373], ["Te", "2a", 0.1572, 0, 0.9131], ["Te", "2a", 0.4985, 0, 0.2042], ["Te", "2a", 0.8448, 0, 0.5957]], "relaxed_in": "r²SCAN+rVV10", "starting_structure": "a calculated one, made by putting other elements into a structure from the Materials Project or the Crystallography Open Database and relaxing it with the learned potential PET-OMat"}, "values": {"host_band_gap_eV": 1.42, "stable_charges": [1, 0], "transition_levels": [{"charges": "+1/0", "above_valence_band_eV": 1.4, "below_conduction_band_eV": 0.02, "kind": "shallow donor"}], "formation_energy_with_fermi_level_at_valence_band_top_eV": {"+1": -0.45, "0": 0.96, "-1": 2.54}, "formation_energy_with_fermi_level_in_mid_gap_eV": 0.26, "growth_for_these_energies": {"favours_the_defect": "most", "chemical_potentials_from_elements_at_0_K_eV": {"Zn": -0.65, "Cu": 0.0}, "in_equilibrium_with": ["the phases into which the crystal would decompose, in its place", "elemental Cu", "solid CuInTe₂ from the Materials Project", "solid ZnIn₂Te₄ from the Materials Project"]}}, "ground_state": {"method": "r²SCAN+rVV10", "program": "our DFT code", "energy_above_hull_meV_per_atom": 27, "magnetic_order": "none"}, "notes_on_the_results": {"notes": ["Aligned by the mean electrostatic potential, HSE06's valence-band top lies 0.45 eV below r²SCAN+rVV10's, and its conduction-band bottom 0.12 eV above r²SCAN+rVV10's, whose gap is 0.86 eV with the supercell's settings. These values leave out spin–orbit coupling, which narrows the ground state's gap by 0.12 eV. Unless it is said below, a deep level stays put while those edges move, so its depth changes by that edge's shift.", "The level (+1/0) is shallow: no deeper state of its electron was found by a search that began in PBEsol, and a hydrogen-like model with a calculated band mass of 0.14 free-electron masses binds it by roughly 0.017 eV. No negative state was found to be stable in the gap (though the crossing (+1/−1) lies only 0.08 eV inside the conduction band).", "At a charge of +1, it has 4 Te at 2.65 to 2.70 Å, where Cu had 4 Te at 2.57 to 2.60 Å.", "At a charge of −1 it or the atoms near it can rearrange, but the best such structure that was found misses being stable by 0.17 eV where it comes nearest: it has 4 Te at 2.65 to 2.72 Å, where Cu had 4 Te at 2.57 to 2.60 Å, and one In atom has moved 1.4 Å towards the defect's site.", "These energies put the crystal 27 meV per atom above its competing phases of other formulas, which is within the functional's error, so it is taken as level with them, which narrows the chemical potentials' range or fixes them.", "At a charge of −3 at least one starting structure didn't settle, or rearranged the whole cell, and is left out.", "With the Fermi level at the valence-band top, the formation energy is 4.61 eV at a charge of −2 and 6.11 eV at −3. By these runs those charges are never stable, and in a larger cell the defect may not keep them.", "With the Fermi level less than 0.45 eV above the valence-band top its energy is below zero, so it would form until it had pushed the Fermi level back."], "on_the_method": {"known_error": "Twenty donors' levels were 0.15 eV from measured ones on average, but the seven deeper than 0.1 eV were 0.4 off and the worst 1.4; formation energies were 0.5 eV off for Schottky and Frenkel pairs, nearly all in halides, and a like calculation of neutral oxygen vacancies was 0.8 eV off."}}, "run_times": {"this_property": ["Our DFT code, r²SCAN single point, 2 runs (6 atoms): 12 s (48 k-points) and 22 s (192 k-points) on 4 vCPUs (AMD EPYC).", "Our DFT code, r²SCAN single point with band energies, 2 runs (6 atoms, 135 k-points): 18 s (bands at 22 k-points) and 35 s (bands at 164 k-points) on 4 vCPUs (AMD EPYC).", "Our DFT code, HSE06 single point with band energies (6 atoms, 72 k-points, bands at 3 k-points): 80 s on 16 vCPUs (AMD EPYC).", "Our DFT code, r²SCAN single point with band energies (6 atoms, 135 k-points, bands at 4 k-points): 12 s on 4 vCPUs (Intel Xeon 6975P-C).", "Our DFT code, r²SCAN DFPT Γ-point phonons, permittivity and Born charges with their ground state (6 atoms, 135 k-points, further k-points of its own for the field's response): 4.6 min on 4 vCPUs (Intel Xeon 6975P-C).", "pydefect, finite-size charge corrections, 30 runs: 1 to 5 s each on 4 vCPUs (AMD EPYC), summing to 87 s.", "Its runs, timed or not, include those on the perfect crystal, and any on an element, but not those behind its hull of competing phases."]}}